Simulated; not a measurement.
{"formula": "Ag2Cu2O3", "space_group": "I4_1/amd", "property": "surface energy and band edges", "of": {"face": "(1 0 1)", "terminations": ["2 O, with AgCu3 at 0.62 Å beneath it as cut", "O, with Ag3Cu at 0.72 Å beneath it as cut"]}, "method": {"name": "r²SCAN on a slab", "program": "dft"}, "notes": ["The slab's two sides differ, so its energy and stress are their means, and any pair of numbers is in the order of the terminations.", "The slab is bare and stoichiometric. A learned potential (PET-OMat) chose its cut and starting positions, from which r²SCAN relaxed it, with its middle held.", "The remaining notes are on the crystal's structure and ground state.", "r²SCAN binds monovalent Cu in oxides too weakly against divalent Cu and the metal, by about 0.1 eV for each Cu atom in our test against measurement. So it makes Cu₂O unstable against CuO and Cu, though the real one is stable.", "r²SCAN can choose the wrong magnetic order, or give one to a crystal that really has none."], "caution": "Some of these results are doubtful; see the notes after them.", "values": {"mean_surface_energy_J_per_m2": null, "ionisation_energy_eV": null, "electron_affinity_eV": null}, "structure": {"origin_choice": 2, "cell": {"a": 5.871, "c": 10.718}, "sites": [["Ag", "8c", 0, 0, 0], ["Cu", "8d", 0, 0, 0.5], ["O", "4b", 0, 0.25, 0.375], ["O", "8e", 0, 0.25, 0.1372]], "relaxed_in": "r²SCAN", "starting_structure": "a measured one from the Crystallography Open Database", "slab": {"atoms": 112, "thickness_A": 20.6, "surface_cell": {"a": 6.8, "b": 10.67, "gamma": 98.8}}}, "ground_state": {"method": "r²SCAN", "program": "dft", "energy_above_hull_meV_per_atom": 8, "magnetic_order": "antiferromagnetic"}, "notes_on_the_results": {"notes": ["Those differ slightly, which adds to the error of any difference between the runs, and can by itself fail a check.", "The slab, or the cell that it's set against, may not have kept the crystal's state of spins and orbitals, since the slab has under a quarter of that cell's gap. So its figures are unreliable, and none is given as a value.", "The cut breaks 5.6 Cu–O (1.91 to 1.99 Å) and 2.8 Ag–O (2.08 Å) bonds per nm², besides 5.6 Ag–Cu (2.93 to 2.94 Å) and 2.8 Ag–Ag (2.95 Å) contacts, for the two new faces together.", "The remaining notes are on the crystal's structure and ground state.", "In its magnetic order, a distortion strains the crystal by up to 1.0% and shifts atoms by up to 0.02 Å, which is averaged out in the structure that is given.", "Without a U, the gap in r²SCAN of a compound with moments on an open d shell can be several times too narrow."], "on_the_method": {"known_error": "None applies, since it gives no value."}}, "run_times": {"this_property": ["The learned potential PET-OMat, first guess at the structure, which DFT may not use (28 atoms): 12 s on 4 vCPUs (AMD EPYC).", "The learned potential PET-OMat, screening and relaxations of candidate slabs, 4 runs: from 86 s (at most 96 atoms, 1 face) to 5.6 min (at most 148 atoms, 4 faces) on 16 vCPUs (AMD EPYC), summing to 13 min.", "r²SCAN single point, 14 runs (spin-polarised): from 51 s (28 atoms, 112 k-points) to 25 min (112 atoms, 48 k-points, cell with vacuum) on 16 vCPUs (Intel Xeon), summing to 1.7 h.", "r²SCAN single point, 3 runs (spin-polarised): from 1.8 min (28 atoms, 105 k-points) to 3.2 min (56 atoms, 20 k-points, cell with vacuum) on 4 vCPUs, summing to 6.8 min.", "r²SCAN single point, 2 runs (84 atoms, spin-polarised, cell with vacuum): 10 s (15 k-points) and 19 s (48 k-points) on one H100 GPU.", "r²SCAN single point (112 atoms, 48 k-points, spin-polarised, cell with vacuum): 11 min on 32 vCPUs (Intel Xeon).", "r²SCAN relaxation in a fixed cell (84 atoms, 12 k-points, spin-polarised, cell with vacuum, 5 steps): 12 s on one H100 GPU.", "r²SCAN relaxation in a fixed cell, 6 runs (spin-polarised, cell with vacuum): from 80 s (56 atoms, 12 k-points, 6 steps) to 14 min (112 atoms, 12 k-points, 7 steps) on 16 vCPUs, summing to 34 min.", "r²SCAN relaxation in a fixed cell (112 atoms, 24 k-points, spin-polarised, cell with vacuum, 5 steps): 10 min on 32 vCPUs (Intel Xeon).", "HSE06 single point with band energies (28 atoms, 3×3×3 k-mesh, bands at 1 k-point, spin-polarised): 44 s on 32 vCPUs (AMD EPYC).", "r²SCAN single point with band energies (28 atoms, 3×3×3 k-mesh, bands at 1 k-point, spin-polarised): 41 s on 4 vCPUs (Intel Xeon).", "r²SCAN single point with band energies, 4 runs (spin-polarised): from 22 s (28 atoms, 64 k-points, bands at 1 k-point) to 13 min (112 atoms, 15 k-points, bands at 17 k-points, cell with vacuum) on 16 vCPUs (Intel Xeon), summing to 33 min.", "HSE06 single point, with its SCF unconverged (84 atoms, 6 k-points, spin-polarised, cell with vacuum): 36 min on 32 vCPUs (Intel Xeon).", "HSE06 single point, unfinished (84 atoms, 6 k-points, spin-polarised, cell with vacuum): 20 h on 32 vCPUs (Intel Xeon).", "r²SCAN relaxation in a fixed cell, with its SCF unconverged (84 atoms, 12 k-points, spin-polarised, cell with vacuum, 6 steps): 3.6 h on 16 vCPUs (Intel Xeon).", "r²SCAN relaxation in a fixed cell (84 atoms, 12 k-points, spin-polarised, cell with vacuum, 25 steps): 55 min on one H100 GPU.", "HSE06 single point, 3 runs (spin-polarised, cell with vacuum): from 8.5 min (56 atoms, 4 k-points) to 32 min (84 atoms, 6 k-points) on 16 vCPUs (Intel Xeon), summing to 52 min.", "Together these used 791 vCPU-hours and 56 min of an H100.", "These runs were for 4 cuts of its faces together."]}}